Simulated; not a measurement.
{"formula": "C15H20N2O2", "space_group": "C2", "property": "relaxed structure and formation energy", "method": {"name": "r²SCAN+rVV10", "program": "dft", "known_error": "On molecular and organic crystals with hydrogen in our tests, none with a Hubbard U, it put 14 formation energies 0.1 eV per atom below their measured enthalpies, and made volumes 5% too small, on average. Its competing phases and elements may have used any of our builds. Put on one zero, their energies agreed within 0.13 meV per atom in nine of ten, but about one magnetic run in fifty ended in another state."}, "notes": ["The hull is built from a list of measured and predicted phases of these elements, in the same method. Most of those were relaxed by a learned potential and then loosely by DFT, which in a few left the potential's cell as it was.", "The formation energy leaves out zero-point energy, which matters with so much hydrogen, and in our tests those of compounds rich in N–H bonds lay 0.06 to 0.19 eV per atom below their measured enthalpies.", "The cohesive energy is relative to free atoms, and not to free molecules.", "An organic compound can lie far above the hull and still keep, since its bonds change only over high barriers.", "The groups are judged by their atoms' distances, and leave out bonds to metals.", "A label such as C1 counts that element's sites, in the structure's order.", "The formation energy is relative to graphite, H₂ molecules, O₂ molecules and N₂ molecules.", "Our list of phases has no other structure of this formula, so none was compared.", "In a crystal of molecules, the gap in r²SCAN+rVV10 was typically 35 to 45% narrower than by G₀W₀ in our tests."], "structure": {"cell": {"a": 14.192, "b": 11.863, "c": 8.654, "beta": 113.62}, "sites": [["C", "4c", 0.0851, 0, 0.2336], ["C", "4c", 0.0937, 0.7966, 0.3305], ["C", "4c", 0.1172, 0.2909, 0.4627], ["C", "4c", 0.1504, 0.308, 0.057], ["C", "4c", 0.146, 0.8935, 0.2859], ["C", "4c", 0.1707, 0.2785, 0.3461], ["C", "4c", 0.1668, 0.6993, 0.4271], ["C", "4c", 0.1738, 0.0469, 0.7928], ["C", "4c", 0.1943, 0.2789, 0.6475], ["C", "4c", 0.1922, 0.7329, 0.7341], ["C", "4c", 0.2308, 0.7376, 0.6076], ["C", "4c", 0.2406, 0.6773, 0.343], ["C", "4c", 0.2582, 0.3841, 0.7046], ["C", "4c", 0.2486, 0.7663, 0.8971], ["C", "4c", 0.251, 0.577, 0.2815], ["H", "4c", 0.0074, 0.9836, 0.1394], ["H", "4c", 0.0341, 0.7617, 0.215], ["H", "4c", 0.0396, 0.3338, 0.1497], ["H", "4c", 0.0497, 0.5882, 0.3149], ["H", "4c", 0.0571, 0.2262, 0.4318], ["H", "4c", 0.0826, 0.4907, 0.905], ["H", "4c", 0.0529, 0.8269, 0.4071], ["H", "4c", 0.0958, 0.5954, 1.0163], ["H", "4c", 0.0791, 0.3732, 0.4417], ["H", "4c", 0.0783, 0.6051, 0.5163], ["H", "4c", 0.0763, 0.0384, 0.3423], ["H", "4c", 0.1152, 0.7016, 0.7059], ["H", "4c", 0.1224, 0.061, 0.1822], ["H", "4c", 0.1257, 0.1175, 0.7971], ["H", "4c", 0.1233, 0.979, 0.7195], ["H", "4c", 0.1502, 0.2687, 0.7247], ["H", "4c", 0.2031, 0.5089, 0.2936], ["H", "4c", 0.2212, 0.4561, 0.7348], ["H", "4c", 0.2174, 0.7626, 0.9924], ["H", "4c", 0.2128, 0.0143, 0.9214], ["O", "4c", 0.0726, 0.5726, 0.8997], ["O", "4c", 0.0917, 0.3433, 0.9119], ["N", "4c", 0.1092, 0.5976, 0.4297], ["N", "4c", 0.1159, 0.3102, 0.1841]], "relaxed_in": "r²SCAN+rVV10", "before_relaxation": {"source": "a measured one from the Crystallography Open Database", "space_group": "C2", "cell": {"a": 14, "b": 12.35, "c": 8.838, "beta": 111.73}, "sites": [["C", "4c", 0.1013, 0, 0.243], ["C", "4c", 0.1021, 0.8099, 0.3509], ["C", "4c", 0.1114, 0.2924, 0.4469], ["C", "4c", 0.1541, 0.3127, 0.0575], ["C", "4c", 0.1585, 0.8974, 0.3032], ["C", "4c", 0.1693, 0.285, 0.3368], ["C", "4c", 0.1691, 0.7148, 0.4429], ["C", "4c", 0.1803, 0.0601, 0.7845], ["C", "4c", 0.1856, 0.2819, 0.6264], ["C", "4c", 0.1898, 0.7479, 0.7417], ["C", "4c", 0.2324, 0.7512, 0.62], ["C", "4c", 0.243, 0.6866, 0.3622], ["C", "4c", 0.2454, 0.3835, 0.685], ["C", "4c", 0.2446, 0.7778, 0.8981], ["C", "4c", 0.2476, 0.5948, 0.2939], ["H", "4c", 0.031, 0.9838, 0.178], ["H", "4c", 0.0489, 0.7821, 0.2533], ["H", "4c", 0.0527, 0.3349, 0.1532], ["H", "4c", 0.0527, 0.6142, 0.3538], ["H", "4c", 0.0604, 0.2352, 0.4212], ["H", "4c", 0.0599, 0.5022, 0.8837], ["H", "4c", 0.0684, 0.8411, 0.4189], ["H", "4c", 0.071, 0.5921, 0.9754], ["H", "4c", 0.0758, 0.3614, 0.431], ["H", "4c", 0.0822, 0.629, 0.5264], ["H", "4c", 0.1041, 0.0441, 0.3341], ["H", "4c", 0.1223, 0.7245, 0.7142], ["H", "4c", 0.1321, 0.0385, 0.1782], ["H", "4c", 0.1322, 0.1172, 0.7763], ["H", "4c", 0.1439, 0.9966, 0.7307], ["H", "4c", 0.1454, 0.2668, 0.6942], ["H", "4c", 0.1989, 0.5436, 0.2942], ["H", "4c", 0.213, 0.4407, 0.7151], ["H", "4c", 0.2143, 0.7749, 0.9756], ["H", "4c", 0.2183, 0.044, 0.8972], ["O", "4c", 0.0433, 0.5687, 0.8784], ["O", "4c", 0.0958, 0.3424, 0.9156], ["N", "4c", 0.1021, 0.6253, 0.4456], ["N", "4c", 0.1153, 0.3142, 0.1783]]}}, "values": {"formation_energy_eV_per_atom": -0.179, "energy_above_hull_meV_per_atom": 146, "cohesive_energy_eV_per_atom": 4.73, "band_gap_eV": 3.21, "gap_is_direct": false, "least_direct_gap_eV": 3.25, "density_g_per_cm3": 1.3, "volume_Å3_per_atom": 8.56, "magnetic_order": "none", "covalent_groups_of_non_metals_per_formula_unit": {"C15H18N2O": 1, "H2O": 1}, "dimensions_of_bonding": 0, "is_polar": true, "nearest_neighbours_Å": {"H–O": 0.97, "H–N": 1.01, "C–H": 1.08, "C–O": 1.27, "C–C": 1.33, "C–N": 1.36}, "neighbours": {"C1 and C8": "3 H at 1.09 to 1.10 Å and 1 C at 1.49 Å", "C2 and C3": "2 H at 1.10 Å (106 to 107° apart) and 2 C at 1.49 to 1.55 Å (C–C–C 111 to 115°)", "C4": "1 O at 1.27 Å, 1 N at 1.37 Å and 1 C at 1.41 Å", "C5 and C12": "3 C (1 at 1.33 to 1.34 and 2 at 1.49 to 1.52 Å)", "C6": "1 N at 1.36 Å and 2 C at 1.38 and 1.49 Å", "C7": "1 N at 1.46 Å and 3 C (1 at 1.52, 1 at 1.53 and 1 at 1.55 Å)", "C9": "1 H at 1.09 Å and 3 C (2 at 1.50 and 1 at 1.54 Å)", "C10, C14 and C15": "1 H at 1.08 to 1.09 Å and 2 C at 1.34 to 1.49 Å (C–C–C 120 to 127°)", "C11": "3 C (1 at 1.38, 1 at 1.41 and 1 at 1.53 Å)", "C13": "1 H at 1.09 Å and 2 C at 1.33 and 1.50 Å (C–C–C 124°)", "H1, H2, H5, H7, H9, H11, H12, H13, H14, H15, H16, H17, H18, H19 and H20": "1 C at 1.08 to 1.10 Å", "H3": "1 N at 1.04 Å, facing 1 O at 1.72 Å (N–H···O 168°)", "H4": "1 N at 1.02 Å, facing 1 O at 1.98 Å (N–H···O 176°)", "H6": "1 O at 0.98 Å, facing 1 O at 1.75 Å (O–H···O 176°)", "H8": "1 O at 0.97 Å", "H10": "1 N at 1.01 Å, facing 1 N at 2.88 Å (N–H···N 145°, beyond van der Waals contact)", "O1": "2 H at 0.97 and 0.98 Å (104° apart)", "O2": "1 C at 1.27 Å", "N1": "2 H at 1.01 and 1.02 Å (107° apart) and 1 C at 1.46 Å", "N2": "1 H at 1.04 Å and 2 C at 1.36 and 1.37 Å (C–N–C 126°)"}, "lowest_mixture_of_other_formulas": [{"formula": "NH3·H2O", "space_group": "Pbca", "share_of_atoms": 0.359, "formation_energy_eV_per_atom": -0.675}, {"formula": "CH4", "space_group": "I-43m", "share_of_atoms": 0.321, "formation_energy_eV_per_atom": -0.258, "structure_is_from": "the Materials Project"}, {"formula": "C", "share_of_atoms": 0.321}], "energy_above_that_mixture_meV_per_atom": 146}, "measured": ["Measured at 298 K: a = 14.000 Å, b = 12.350 Å, c = 8.838 Å and β = 111.73° (Acta Crystallographica E, 2006; COD 2210977). The relaxed volume is 6.0% smaller. In the measured cell, the relaxed fractional coordinates put the farthest atom 0.42 Å from its measured place."], "notes_on_the_results": {"notes": ["DFT reaches this structure both by itself and after a learned potential has taken the relaxation's first steps. No distortion of lower symmetry was looked for, except any that an order of spins or orbitals brings, so the crystal may be unstable against one.", "Its volume ends 6% smaller than in the measured structure from which it began. The calculation leaves out thermal and zero-point expansion.", "The strongest bonds, judged by their lengths, form separate C₁₅H₁₈ON₂ and H₂O groups, and the shortest contact between those is H–O at 1.72 Å. That joins two of one kind of part, and not parts of different kinds. Between atoms other than H it is O–O at 2.73 Å.", "No moments survive from a start with parallel spins.", "The band gap is indirect, from the zone-boundary point k = (1, 0, 0) to Γ. The least direct gap lies at the zone-boundary point k = (1, 0, 0). Here k is in the reciprocal axes of the conventional cell."]}, "run_times": {"relaxation_and_ground_state": ["The learned potential PET-MAD, first guess at the structure, which DFT may not use (78 atoms): 41 s on 4 vCPUs (Intel Xeon).", "r²SCAN+rVV10 single point, 2 runs (78 atoms, 18 k-points, spin-polarised): 21 to 25 s each on 16 vCPUs (AMD EPYC).", "r²SCAN+rVV10 relaxation, 3 runs (78 atoms): from 36 s (12 k-points, 14 steps) to 56 s (18 k-points, 14 steps) on 16 vCPUs (AMD EPYC), summing to 2.2 min.", "r²SCAN+rVV10 single point with band energies, 2 runs (78 atoms, 18 k-points): 17 s (bands at 11 k-points) and 32 s (bands at 45 k-points) on 16 vCPUs (AMD EPYC).", "Together these used 64 vCPU-minutes."]}}